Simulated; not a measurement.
{"material": "amorphous Ga₀.₆Nb₀.₄O₁.₉ on Si", "family": "amorphous insulators on silicon, germanium and other cubic channels", "design": {"channel": "Si", "host": "Ga", "guest": "Nb", "share": 0.4, "nitrogen": 0}, "what": "one periodic stack of amorphous Ga₀.₆Nb₀.₄O₁.₉ and Si(001), with two interfaces", "formula": "Ga25Nb17O96Si88", "method": "A stack is periodic, with two abrupt interfaces on Si(001), and has no native oxide, interlayer, hydrogen or fixed charge. The insulator has just enough extra anions to take the electrons of the faces' cut bonds. The insulator was melted and quenched between the faces by the learned potential PET-MAD, with every mass set to 25 u, under restraints that keep the channel whole, its back bonds free of anions, the anions apart and the film unpolarised. Then r²SCAN relaxed it for up to about eight steps at one k-point, with the channel's inner planes held, and lined up the two sides by the potentials at their atoms. The insulator's edges are medians over 6 cells of the glass alone, which PET-MAD quenched and r²SCAN relaxed. They are from PBE0 with 1/ε∞ of exact exchange, in one snapshot of PET-MAD's zero-point and 300 K vibrations. The channel's edges are HSE06's at r²SCAN's lattice, with the valence edge raised as spin–orbit coupling raises r²SCAN's. The code is our DFT code, but for the channel's lattice and spin–orbit shift and the glass's ε∞, which are VASP's.", "check_against_measurements": {"summary": "This method failed its check, against internal photoemission from one group on 12 channels and photoemission from seven groups on silicon. Between channels, a change in the insulator's conduction edge over the channel's valence edge was 0.68 eV off (root mean square), where 0.5 was allowed and predicting no change gives 0.70. A change of insulator was 0.69 eV off for electrons, against 0.64, and 0.87 for holes, against 0.92. Without silica, both were about twice as far off as predicting no change. Against internal photoemission, the conduction edges of insulators other than silica lay 0.5 eV too low on silicon, on average, and 0.5 eV too high on germanium. Barriers for holes were 0.7 eV too high on average, and Al₂O₃'s and HfO₂'s on silicon 0.9 to 2.3 eV too high. Nine of the alloy channels weren't compared, SiGe among them. The channel's gap, which the barrier for electrons subtracts, is unchecked, as are the density, the permittivity and the bonds.", "properties": {}}, "caveats": ["The potential feels no long-range field, and it sets where the ions near the interface end up, and so the interface's dipole. Melting eight pairs again in r²SCAN moved their mean barriers by up to 0.7 eV, and the standard errors leave that out.", "A stack has a gap if r²SCAN gives it over 0.3 eV at its one k-point. The others are averaged in, and the mean is unsound if they are the majority.", "By our own rule, a cell is partly crystallised if its cations' strongest Bragg peak is over half a perfect crystal's. Glassy ones have 0.15 to 0.4 of it, and some lie between.", "The hybrid's gaps of these glasses can miss those of real films by about 2 eV either way. Silica's is 9.9 eV against a measured 8.9 (Afanas'ev and Stesmans, 2000)."], "this_stack": {"electron_barrier_ev": null, "hole_barrier_ev": null, "r2scan_gap_at_one_k_point_ev": 0.121}, "mean_of_all_stacks": {"electron_barrier_ev": null, "hole_barrier_ev": null, "percent_with_a_gap": 30.0}, "partly_crystallised": false, "strongest_bragg_peak_of_the_cations": 0.233, "mean_atom_of_the_channel_faces": {"bonds_to_insulator_anions": 2.062, "bonds_to_insulator_cations": 0.0, "bonds_along_the_face": 0.0, "share_with_under_four_bonds": 0.0}, "largest_force_left_ev_angstrom": 0.096, "quench_ps": 13.8, "structure_from_learned_potential": {"lattice_angstrom": [[10.88, 0.0, 0.0], [0.0, 10.88, 0.0], [0.0, 0.0, 35.288]], "sites_fractional": [["Si", 0.0337, 0.031, 0.3891], ["Si", 0.2375, 0.2355, 0.3842], ["Si", 0.9552, 0.4797, 0.3887], ["Si", 0.2541, 0.7819, 0.3906], ["Si", 0.4933, 0.9486, 0.4037], ["Si", 0.7659, 0.2571, 0.3903], ["Si", 0.5333, 0.5405, 0.3905], ["Si", 0.7432, 0.7385, 0.3798], ["Si", 0.119, 0.3823, 0.3513], ["Si", 0.3736, 0.1248, 0.3451], ["Si", 0.1289, 0.8863, 0.3467], ["Si", 0.3716, 0.6328, 0.3531], ["Si", 0.6231, 0.3757, 0.352], ["Si", 0.8786, 0.1252, 0.35], ["Si", 0.6137, 0.8827, 0.3483], ["Si", 0.8711, 0.6174, 0.3428], ["Si", 0.0009, 0.2523, 0.3101], ["Si", 0.2525, 0.0024, 0.3068], ["Si", 0.0029, 0.7516, 0.3092], ["Si", 0.2504, 0.5033, 0.3119], ["Si", 0.5019, 0.2526, 0.3101], ["Si", 0.7495, 0.0022, 0.3104], ["Si", 0.4955, 0.7504, 0.3098], ["Si", 0.7435, 0.492, 0.3077], ["Si", 0.125, 0.125, 0.2698], ["Si", 0.375, 0.375, 0.2698], ["Si", 0.125, 0.625, 0.2698], ["Si", 0.375, 0.875, 0.2698], ["Si", 0.625, 0.125, 0.2698], ["Si", 0.875, 0.375, 0.2698], ["Si", 0.625, 0.625, 0.2698], ["Si", 0.875, 0.875, 0.2698], ["Si", 0.0, 0.0, 0.2312], ["Si", 0.25, 0.25, 0.2312], ["Si", 0.0, 0.5, 0.2312], ["Si", 0.25, 0.75, 0.2312], ["Si", 0.5, 0.0, 0.2312], ["Si", 0.75, 0.25, 0.2312], ["Si", 0.5, 0.5, 0.2312], ["Si", 0.75, 0.75, 0.2312], ["Si", 0.125, 0.375, 0.1927], ["Si", 0.375, 0.125, 0.1927], ["Si", 0.125, 0.875, 0.1927], ["Si", 0.375, 0.625, 0.1927], ["Si", 0.625, 0.375, 0.1927], ["Si", 0.875, 0.125, 0.1927], ["Si", 0.625, 0.875, 0.1927], ["Si", 0.875, 0.625, 0.1927], ["Si", 0.0, 0.25, 0.1542], ["Si", 0.25, 0.0, 0.1542], ["Si", 0.0, 0.75, 0.1542], ["Si", 0.25, 0.5, 0.1542], ["Si", 0.5, 0.25, 0.1542], ["Si", 0.75, 0.0, 0.1542], ["Si", 0.5, 0.75, 0.1542], ["Si", 0.75, 0.5, 0.1542], ["Si", 0.125, 0.125, 0.1156], ["Si", 0.375, 0.375, 0.1156], ["Si", 0.125, 0.625, 0.1156], ["Si", 0.375, 0.875, 0.1156], ["Si", 0.625, 0.125, 0.1156], ["Si", 0.875, 0.375, 0.1156], ["Si", 0.625, 0.625, 0.1156], ["Si", 0.875, 0.875, 0.1156], ["Si", 0.9946, 0.0049, 0.0777], ["Si", 0.2519, 0.2463, 0.0794], ["Si", 0.9984, 0.5007, 0.0772], ["Si", 0.249, 0.75, 0.0762], ["Si", 0.4997, 0.9992, 0.0765], ["Si", 0.7461, 0.2514, 0.0759], ["Si", 0.494, 0.503, 0.0769], ["Si", 0.7522, 0.748, 0.078], ["Si", 0.124, 0.3674, 0.043], ["Si", 0.3668, 0.1203, 0.0392], ["Si", 0.1182, 0.8773, 0.0408], ["Si", 0.3678, 0.6227, 0.0361], ["Si", 0.6135, 0.3731, 0.0385], ["Si", 0.8701, 0.1267, 0.0369], ["Si", 0.6231, 0.867, 0.0399], ["Si", 0.8737, 0.6235, 0.0381], ["Si", 0.025, 0.2303, 0.0021], ["Si", 0.2217, 0.0141, 0.001], ["Si", 0.9771, 0.7756, 0.0018], ["Si", 0.2507, 0.4731, 0.0018], ["Si", 0.4596, 0.2708, 0.0016], ["Si", 0.7641, 0.9737, 0.002], ["Si", 0.5218, 0.7238, 0.0001], ["Si", 0.7256, 0.5145, 0.0026], ["O", 0.7207, 0.5981, 0.8561], ["O", 0.7375, 0.5337, 0.4877], ["Ga", 0.1424, 0.9512, 0.7768], ["O", 0.7726, 0.1331, 0.6596], ["O", 0.3136, 0.285, 0.7051], ["Ga", 0.7212, 0.9633, 0.6622], ["O", 0.493, 0.5053, 0.4333], ["O", 0.9773, 0.2952, 0.8304], ["O", 0.8378, 0.7884, 0.4111], ["O", 0.7296, 0.2275, 0.5327], ["Ga", 0.9935, 0.7996, 0.4305], ["Ga", 0.1353, 0.7334, 0.8289], ["Ga", 0.8407, 0.8483, 0.51], ["O", 0.2683, 0.6163, 0.5493], ["O", 0.7885, 0.4436, 0.9672], ["Nb", 0.5749, 0.0821, 0.9299], ["O", 0.502, 0.1986, 0.9626], ["Nb", 0.9145, 0.4171, 0.9292], ["Nb", 0.7762, 0.4775, 0.8092], ["Ga", 0.1972, 0.1949, 0.7293], ["O", 0.4706, 0.4914, 0.6857], ["Nb", 0.8816, 0.9383, 0.8184], ["O", 0.9883, 0.3018, 0.9632], ["Ga", 0.3821, 0.5135, 0.6418], ["Ga", 0.6696, 0.0499, 0.4537], ["Ga", 0.3895, 0.1473, 0.7922], ["O", 0.0457, 0.7374, 0.9626], ["Nb", 0.0284, 0.9654, 0.6895], ["O", 0.7018, 0.3363, 0.8275], ["O", 0.4553, 0.1639, 0.5682], ["O", 0.2224, 0.5225, 0.6533], ["O", 0.8681, 0.93, 0.6954], ["O", 0.7582, 0.9169, 0.7815], ["Ga", 0.5804, 0.6464, 0.8305], ["O", 0.9765, 0.5569, 0.4279], ["O", 0.1462, 0.1158, 0.5629], ["O", 0.4884, 0.5926, 0.6076], ["O", 0.7908, 0.0053, 0.4912], ["Ga", 0.1584, 0.2011, 0.5169], ["O", 0.3675, 0.8671, 0.4088], ["O", 0.6334, 0.9996, 0.7068], ["O", 0.933, 0.5388, 0.8344], ["O", 0.134, 0.1385, 0.4005], ["Nb", 0.9556, 0.246, 0.7813], ["O", 0.9907, 0.1989, 0.5075], ["O", 0.1148, 0.8871, 0.7268], ["Nb", 0.1345, 0.5089, 0.5408], ["Nb", 0.6805, 0.0489, 0.7542], ["Ga", 0.8453, 0.246, 0.6263], ["O", 0.8701, 0.8748, 0.9902], ["O", 0.3127, 0.2859, 0.4223], ["O", 0.2317, 0.2928, 0.6131], ["O", 0.2881, 0.8588, 0.8837], ["O", 0.2713, 0.0808, 0.6325], ["Nb", 0.6291, 0.8666, 0.5849], ["Ga", 0.7001, 0.5961, 0.5358], ["O", 0.4599, 0.3701, 0.6179], ["Ga", 0.353, 0.8435, 0.9336], ["O", 0.0685, 0.705, 0.8765], ["Nb", 0.4359, 0.3862, 0.7254], ["O", 0.1571, 0.5137, 0.9684], ["O", 0.0986, 0.2928, 0.7582], ["O", 0.4943, 0.3256, 0.4867], ["Ga", 0.6397, 0.2364, 0.6742], ["O", 0.3664, 0.5145, 0.7566], ["O", 0.4003, 0.3102, 0.7825], ["O", 0.488, 0.8019, 0.5642], ["O", 0.8054, 0.1643, 0.7585], ["O", 0.2599, 0.0788, 0.7629], ["O", 0.6252, 0.6185, 0.99], ["O", 0.0558, 0.4911, 0.5868], ["O", 0.7302, 0.5076, 0.5776], ["O", 0.5849, 0.2874, 0.7204], ["O", 0.0051, 0.5368, 0.5093], ["O", 0.3758, 0.0717, 0.838], ["O", 0.7199, 0.1877, 0.4291], ["O", 0.029, 0.8369, 0.8033], ["O", 0.0755, 0.1252, 0.6988], ["O", 0.868, 0.4008, 0.7703], ["Ga", 0.0764, 0.4379, 0.8458], ["O", 0.2807, 0.1411, 0.4884], ["O", 0.1991, 0.3576, 0.5295], ["Nb", 0.3821, 0.9029, 0.8443], ["O", 0.931, 0.9464, 0.545], ["O", 0.8621, 0.3682, 0.4028], ["O", 0.4761, 0.9661, 0.909], ["O", 0.228, 0.3614, 0.8364], ["O", 0.4819, 0.792, 0.9624], ["O", 0.1828, 0.5777, 0.8169], ["O", 0.9008, 0.1359, 0.5875], ["Ga", 0.6102, 0.4566, 0.6075], ["O", 0.6546, 0.5725, 0.7872], ["Nb", 0.861, 0.1209, 0.529], ["O", 0.5201, 0.8023, 0.8355], ["Nb", 0.1251, 0.1453, 0.6126], ["O", 0.9283, 0.7495, 0.4796], ["O", 0.9009, 0.5941, 0.9195], ["O", 0.8512, 0.823, 0.8551], ["Nb", 0.3282, 0.4679, 0.8085], ["O", 0.2564, 0.8519, 0.8082], ["O", 0.3589, 0.3747, 0.9887], ["Ga", 0.5627, 0.4793, 0.4781], ["O", 0.0442, 0.9816, 0.6321], ["O", 0.6041, 0.9124, 0.4334], ["O", 0.645, 0.6393, 0.3984], ["O", 0.0004, 0.9684, 0.4295], ["O", 0.445, 0.5431, 0.8379], ["O", 0.2718, 0.9515, 0.9636], ["O", 0.8387, 0.3209, 0.8957], ["Ga", 0.8952, 0.5785, 0.4714], ["Ga", 0.7629, 0.2233, 0.8603], ["Ga", 0.4293, 0.6432, 0.5589], ["Nb", 0.4091, 0.2016, 0.4593], ["O", 0.5423, 0.0826, 0.7809], ["O", 0.122, 0.1223, 0.9906], ["O", 0.5324, 0.5721, 0.5232], ["O", 0.6386, 0.1645, 0.8904], ["O", 0.6654, 0.0145, 0.5623], ["O", 0.6992, 0.0211, 0.9622], ["O", 0.4618, 0.0908, 0.42], ["O", 0.7387, 0.7629, 0.5437], ["O", 0.5426, 0.0907, 0.4882], ["O", 0.153, 0.7467, 0.423], ["Ga", 0.581, 0.1402, 0.535], ["O", 0.8304, 0.0807, 0.8432], ["O", 0.0114, 0.285, 0.6357], ["O", 0.513, 0.1541, 0.6505], ["O", 0.7994, 0.8758, 0.6197], ["O", 0.7105, 0.3485, 0.638], ["O", 0.5832, 0.9024, 0.6337], ["O", 0.0081, 0.06, 0.789], ["Ga", 0.1235, 0.421, 0.6283], ["Nb", 0.4, 0.2012, 0.6158], ["Ga", 0.9178, 0.9584, 0.5962], ["O", 0.0756, 0.4577, 0.8997], ["Nb", 0.1165, 0.63, 0.9262], ["Ga", 0.8788, 0.6599, 0.8707], ["O", 0.2708, 0.6869, 0.9288]]}, "structure_after_r2scan": {"lattice_angstrom": [[10.88, 0.0, 0.0], [0.0, 10.88, 0.0], [0.0, 0.0, 35.288]], "sites_fractional": [["Si", 0.0354, 0.0313, 0.3871], ["Si", 0.2382, 0.2388, 0.3841], ["Si", 0.9562, 0.4799, 0.387], ["Si", 0.2579, 0.7797, 0.3879], ["Si", 0.4982, 0.9467, 0.4032], ["Si", 0.7675, 0.256, 0.3878], ["Si", 0.5342, 0.5433, 0.3885], ["Si", 0.7464, 0.7404, 0.3779], ["Si", 0.1207, 0.3841, 0.3498], ["Si", 0.3693, 0.1365, 0.3423], ["Si", 0.1305, 0.8861, 0.346], ["Si", 0.3726, 0.6313, 0.3518], ["Si", 0.6243, 0.3775, 0.352], ["Si", 0.8806, 0.1247, 0.3489], ["Si", 0.6147, 0.8853, 0.3469], ["Si", 0.8746, 0.6185, 0.3412], ["Si", 0.0018, 0.2523, 0.3095], ["Si", 0.2536, 0.0016, 0.3066], ["Si", 0.0052, 0.753, 0.3084], ["Si", 0.2519, 0.5039, 0.3108], ["Si", 0.5069, 0.2561, 0.3093], ["Si", 0.751, 0.0032, 0.3097], ["Si", 0.4963, 0.7508, 0.3094], ["Si", 0.7444, 0.4924, 0.3073], ["Si", 0.125, 0.125, 0.2698], ["Si", 0.375, 0.375, 0.2698], ["Si", 0.125, 0.625, 0.2698], ["Si", 0.375, 0.875, 0.2698], ["Si", 0.625, 0.125, 0.2698], ["Si", 0.875, 0.375, 0.2698], ["Si", 0.625, 0.625, 0.2698], ["Si", 0.875, 0.875, 0.2698], ["Si", 0.0, 0.0, 0.2312], ["Si", 0.25, 0.25, 0.2312], ["Si", 0.0, 0.5, 0.2312], ["Si", 0.25, 0.75, 0.2312], ["Si", 0.5, 0.0, 0.2312], ["Si", 0.75, 0.25, 0.2312], ["Si", 0.5, 0.5, 0.2312], ["Si", 0.75, 0.75, 0.2312], ["Si", 0.125, 0.375, 0.1927], ["Si", 0.375, 0.125, 0.1927], ["Si", 0.125, 0.875, 0.1927], ["Si", 0.375, 0.625, 0.1927], ["Si", 0.625, 0.375, 0.1927], ["Si", 0.875, 0.125, 0.1927], ["Si", 0.625, 0.875, 0.1927], ["Si", 0.875, 0.625, 0.1927], ["Si", 0.0, 0.25, 0.1542], ["Si", 0.25, 0.0, 0.1542], ["Si", 0.0, 0.75, 0.1542], ["Si", 0.25, 0.5, 0.1542], ["Si", 0.5, 0.25, 0.1542], ["Si", 0.75, 0.0, 0.1542], ["Si", 0.5, 0.75, 0.1542], ["Si", 0.75, 0.5, 0.1542], ["Si", 0.125, 0.125, 0.1156], ["Si", 0.375, 0.375, 0.1156], ["Si", 0.125, 0.625, 0.1156], ["Si", 0.375, 0.875, 0.1156], ["Si", 0.625, 0.125, 0.1156], ["Si", 0.875, 0.375, 0.1156], ["Si", 0.625, 0.625, 0.1156], ["Si", 0.875, 0.875, 0.1156], ["Si", 0.998, 0.0023, 0.0773], ["Si", 0.2554, 0.2428, 0.0789], ["Si", 0.9997, 0.4995, 0.0768], ["Si", 0.2511, 0.7487, 0.0758], ["Si", 0.5015, 0.9977, 0.076], ["Si", 0.7485, 0.2499, 0.0755], ["Si", 0.4975, 0.5003, 0.0764], ["Si", 0.7534, 0.7464, 0.0775], ["Si", 0.1278, 0.3658, 0.043], ["Si", 0.3704, 0.117, 0.0373], ["Si", 0.1238, 0.8778, 0.0393], ["Si", 0.3739, 0.6233, 0.0355], ["Si", 0.6186, 0.372, 0.0369], ["Si", 0.8729, 0.124, 0.0364], ["Si", 0.6252, 0.8659, 0.039], ["Si", 0.8746, 0.6217, 0.0368], ["Si", 0.0298, 0.2273, 0.0028], ["Si", 0.2253, 0.0138, 0.9976], ["Si", 0.9802, 0.7749, 0.0021], ["Si", 0.2625, 0.4676, 0.0032], ["Si", 0.4669, 0.2668, 0.0002], ["Si", 0.7693, 0.9689, 0.0014], ["Si", 0.5238, 0.7267, 0.9979], ["Si", 0.7243, 0.5175, 0.0002], ["O", 0.7525, 0.6012, 0.8561], ["O", 0.7457, 0.5392, 0.4844], ["Ga", 0.1913, 0.97, 0.7761], ["O", 0.8009, 0.1399, 0.6584], ["O", 0.3414, 0.3078, 0.7034], ["Ga", 0.7644, 0.9687, 0.659], ["O", 0.4925, 0.5174, 0.4316], ["O", 0.0016, 0.2861, 0.8285], ["O", 0.8429, 0.7913, 0.4081], ["O", 0.7395, 0.2275, 0.5252], ["Ga", 0.998, 0.8013, 0.4289], ["Ga", 0.1892, 0.7695, 0.8445], ["Ga", 0.8594, 0.8531, 0.5093], ["O", 0.2845, 0.6195, 0.5447], ["O", 0.7832, 0.4482, 0.9634], ["Nb", 0.5829, 0.0787, 0.9287], ["O", 0.5107, 0.1986, 0.96], ["Nb", 0.9193, 0.4158, 0.9302], ["Nb", 0.8006, 0.4752, 0.8095], ["Ga", 0.2281, 0.2088, 0.7254], ["O", 0.4866, 0.5187, 0.6885], ["Nb", 0.9268, 0.9456, 0.8181], ["O", 0.9873, 0.3032, 0.965], ["Ga", 0.405, 0.5119, 0.6435], ["Ga", 0.6812, 0.047, 0.4534], ["Ga", 0.4345, 0.1642, 0.7894], ["O", 0.0563, 0.7337, 0.9643], ["Nb", 0.0811, 0.9668, 0.6857], ["O", 0.7232, 0.3333, 0.8269], ["O", 0.4699, 0.1855, 0.5649], ["O", 0.244, 0.5404, 0.6489], ["O", 0.9191, 0.9363, 0.6885], ["O", 0.8135, 0.9152, 0.7787], ["Ga", 0.616, 0.658, 0.8308], ["O", 0.9795, 0.5556, 0.4259], ["O", 0.1646, 0.1077, 0.5638], ["O", 0.5008, 0.5816, 0.6041], ["O", 0.8032, 0.0048, 0.4891], ["Ga", 0.1728, 0.1973, 0.5203], ["O", 0.3739, 0.862, 0.4054], ["O", 0.6819, 0.982, 0.7055], ["O", 0.9595, 0.5318, 0.8341], ["O", 0.1352, 0.1397, 0.3978], ["Nb", 0.9799, 0.2457, 0.7778], ["O", 0.0067, 0.2006, 0.5064], ["O", 0.1572, 0.9023, 0.728], ["Nb", 0.1501, 0.5111, 0.5395], ["Nb", 0.7212, 0.0393, 0.7518], ["Ga", 0.8794, 0.2493, 0.6259], ["O", 0.8753, 0.8726, 0.9873], ["O", 0.3188, 0.2875, 0.4202], ["O", 0.2662, 0.3085, 0.6156], ["O", 0.3029, 0.8583, 0.8744], ["O", 0.3144, 0.075, 0.6407], ["Nb", 0.6579, 0.8694, 0.5841], ["Ga", 0.709, 0.6013, 0.5329], ["O", 0.4977, 0.3677, 0.6277], ["Ga", 0.3564, 0.8481, 0.9293], ["O", 0.0848, 0.6956, 0.8782], ["Nb", 0.4666, 0.4001, 0.7261], ["O", 0.1739, 0.5091, 0.9683], ["O", 0.1114, 0.2983, 0.7509], ["O", 0.5017, 0.3322, 0.4807], ["Ga", 0.6588, 0.2431, 0.6678], ["O", 0.3979, 0.5365, 0.7574], ["O", 0.4398, 0.3273, 0.7799], ["O", 0.5166, 0.7968, 0.5652], ["O", 0.8343, 0.1667, 0.7527], ["O", 0.2939, 0.108, 0.7621], ["O", 0.6257, 0.6213, 0.986], ["O", 0.0774, 0.4996, 0.5858], ["O", 0.7387, 0.5053, 0.5725], ["O", 0.6089, 0.3045, 0.7136], ["O", 0.0183, 0.5361, 0.5078], ["O", 0.4384, 0.0968, 0.8372], ["O", 0.7194, 0.1835, 0.4253], ["O", 0.099, 0.8768, 0.8146], ["O", 0.1229, 0.1309, 0.6912], ["O", 0.888, 0.4019, 0.7698], ["Ga", 0.0849, 0.4212, 0.8495], ["O", 0.2905, 0.1473, 0.487], ["O", 0.2117, 0.3582, 0.5291], ["Nb", 0.4317, 0.9265, 0.8421], ["O", 0.9501, 0.9533, 0.5417], ["O", 0.8641, 0.3674, 0.3998], ["O", 0.4807, 0.9656, 0.9044], ["O", 0.237, 0.4045, 0.8298], ["O", 0.4824, 0.7995, 0.9607], ["O", 0.2595, 0.6508, 0.8159], ["O", 0.9051, 0.1419, 0.5834], ["Ga", 0.6311, 0.4532, 0.6065], ["O", 0.6864, 0.5773, 0.7873], ["Nb", 0.8745, 0.1263, 0.528], ["O", 0.5645, 0.8182, 0.8341], ["Nb", 0.1801, 0.1481, 0.6148], ["O", 0.937, 0.7502, 0.477], ["O", 0.922, 0.5937, 0.92], ["O", 0.8894, 0.8212, 0.8508], ["Nb", 0.355, 0.5124, 0.8082], ["O", 0.3335, 0.9027, 0.8007], ["O", 0.3669, 0.3709, 0.9869], ["Ga", 0.5683, 0.4883, 0.4757], ["O", 0.0886, 0.9711, 0.6285], ["O", 0.6078, 0.9129, 0.4328], ["O", 0.6474, 0.6411, 0.3948], ["O", 0.004, 0.9693, 0.4274], ["O", 0.4862, 0.5527, 0.8389], ["O", 0.273, 0.9594, 0.9581], ["O", 0.8565, 0.3204, 0.8937], ["Ga", 0.9074, 0.5783, 0.4712], ["Ga", 0.7819, 0.2189, 0.8596], ["Ga", 0.443, 0.6459, 0.5583], ["Nb", 0.4177, 0.2019, 0.4577], ["O", 0.5771, 0.0812, 0.7745], ["O", 0.1254, 0.1227, 0.9876], ["O", 0.542, 0.5804, 0.5196], ["O", 0.6619, 0.1525, 0.8904], ["O", 0.6737, 0.0172, 0.559], ["O", 0.7019, 0.0141, 0.9612], ["O", 0.458, 0.0882, 0.4157], ["O", 0.7598, 0.7631, 0.5418], ["O", 0.5506, 0.0958, 0.4853], ["O", 0.1557, 0.7446, 0.4199], ["Ga", 0.5909, 0.1431, 0.5332], ["O", 0.8579, 0.0824, 0.8409], ["O", 0.0408, 0.2912, 0.633], ["O", 0.5495, 0.1397, 0.6461], ["O", 0.833, 0.8928, 0.6135], ["O", 0.7444, 0.3538, 0.6343], ["O", 0.6225, 0.8948, 0.6336], ["O", 0.0384, 0.069, 0.7838], ["Ga", 0.1459, 0.4276, 0.6281], ["Nb", 0.4207, 0.2017, 0.6155], ["Ga", 0.9627, 0.9723, 0.5937], ["O", 0.086, 0.4463, 0.9018], ["Nb", 0.126, 0.6232, 0.9291], ["Ga", 0.9098, 0.6594, 0.8697], ["O", 0.2758, 0.6944, 0.9261]]}, "definitions": "The barrier for holes is the channel's valence edge less the insulator's, and that for electrons is the insulator's conduction edge less the channel's. By our own rule, the glass's valence edge passes over one filled level for every 20 anions, which in oxides usually puts it 0.2 to 0.7 eV under the highest, and with nitrogen can put it further. Its conduction edge passes over up to as many empty levels that are spread over fewer than ten atoms.", "notes_on_the_results": {"why_null": "Most of this design's stacks have no gap, so charge can cross their interfaces and pin the line-up. The mean barriers are left null, as are those of each stack with no gap."}, "run_times": ["r²SCAN and HSE06 on the channel's crystal in our DFT code (8 atoms): 26 s on 16 vCPUs (Intel Xeon).", "melt, quench and vibrations of the glass with PET-MAD, 6 runs (110 atoms): 2,118 to 2,703 s each on 4 vCPUs (AMD EPYC).", "r²SCAN relaxation of the glass in our DFT code, 6 runs (110 atoms): 186 to 774 s each on 16 vCPUs (AMD EPYC, Intel Xeon).", "levels of the glass in our DFT code, once with HSE06 and twice with dielectric-dependent PBE0, 6 runs (110 atoms): 382 to 676 s each on 16 vCPUs (AMD EPYC, Intel Xeon).", "melt and quench of the insulator on the channel with PET-MAD, 10 runs (226 atoms): 1,170 to 1,591 s each on 16 vCPUs (AMD EPYC).", "r²SCAN relaxation of the stack in our DFT code, 10 runs (226 atoms): 183 to 488 s each on 16 vCPUs (AMD EPYC, Intel Xeon)."]}